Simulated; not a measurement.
{"formula": "TaSe2S", "space_group": "Cmcm", "property": "orbital make-up of the electronic states", "method": {"name": "r²SCAN+rVV10, with Löwdin's projections of the states", "program": "our DFT code", "known_error": "In our tests on 61 crystals, our DFT code and VASP agreed within 0.05 eV on a centre and 1 point on a share nine times in ten, but another choice of orbitals often changes a share by 10 to 60% of itself, and typically moves a centre by 0.1 eV, or by 0.3 for an early metal's d and 0.7 for a metal's p."}, "notes": ["Our DFT code projects the states on free atoms' orbitals, made orthogonal by Löwdin's method, and our own script averages over energy, so counts and shares are approximate.", "A shell's centre is the mean energy of the middle 80% of its filled states, over all its element's atoms, and its marks are the means around their 10% and 90% points. Its count includes its share of the bonds, so a formally empty shell has one too.", "Energies are from the Fermi level, and states are counted down to −17 eV. A shell may have gaps between its marks, so its centre is a mean and needn't be a level. Weight in a distant band can pull a mark far out, and the centre too.", "Densities of states are of both spins, and are converged to about 5%, except beside narrow peaks and in dips. Those at the Fermi level are averaged over about 0.1 eV, so beside a steep edge they take in its tail.", "The rest of the states lies in shells that aren't named, such as most elements' outer s, or in no orbital, as between the atoms. Most metals' empty p shells aren't projected on, so their neighbours' counts and shares take in part of that weight.", "These states are calculated without spin–orbit coupling, which would split Se 4p and Ta 5d."], "values": {"filled_shells": {"Ta 5d": {"electrons_per_atom": 3.8, "centre_eV": null, "lower_mark_eV": null, "upper_mark_eV": -0.9}, "Se 4p": {"electrons_per_atom": 4.2, "centre_eV": -2.9, "lower_mark_eV": -5.5, "upper_mark_eV": -0.7}, "S 3p": {"electrons_per_atom": 4.4, "centre_eV": -2.87, "lower_mark_eV": -5.3, "upper_mark_eV": -0.7}}, "states_at_the_fermi_level_per_eV_per_atom": 0.37, "mean_states_per_eV_per_atom_in_ranges_from_the_fermi_level": {"−1.5 to 0 eV": 0.66, "−0.3 to 0 eV": 0.42, "0 to 0.3 eV": 0.34, "0 to 1.5 eV": 0.25}, "shares_at_the_fermi_level_percent": {"Se 4p": 48, "S 3p": 27, "Ta 5d": 20, "the rest": 4}, "states_at_the_fermi_level_per_eV_per_atom_of_its_element": {"Ta 5d": 0.3, "Se 4p": 0.36, "S 3p": 0.41}}, "structure": {"cell": {"a": 3.342, "b": 12.319, "c": 8.089}, "sites": [["Ta", "4c", 0, 0.2374, 0.25], ["Se", "8f", 0, 0.1448, 0.5696], ["S", "4c", 0, 0.5951, 0.25]], "relaxed_in": "r²SCAN+rVV10", "starting_structure": "a calculated one from the Alexandria database"}, "ground_state": {"method": "r²SCAN+rVV10", "program": "our DFT code", "energy_above_hull_meV_per_atom": 91, "magnetic_order": "none"}, "notes_on_the_results": {"notes": ["Part of Ta 5d lies far down, among the s bands, which pull its lower mark down to −10.1 eV, and can pull its centre too, which comes out at −3.42 eV, so neither is given as a value.", "Within 1.5 eV of the Fermi level the density of states, per eV and atom and averaged over about 0.1 eV, is highest (0.93) at −0.85 eV. It stays above half of that from −1.43 to −0.23 eV. Within 1.5 eV of the Fermi level it is lowest (0.13) at +1.00 eV."]}, "run_times": {"this_property": ["Our DFT code, r²SCAN+rVV10 single point with density of states (8 atoms, 605 k-points, 3,200-point k-mesh for the density of states): 19 s on 16 vCPUs (AMD EPYC)."]}}